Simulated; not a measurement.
{"material": "amorphous W₆₄Y₃₆", "nominal_atomic_percent": {"W": 64.0, "Y": 36.0}, "how_its_cells_were_made": "The learned potential PET-MAD-S 1.6 cooled 6 melts of about 100 atoms (starting temperature 2500 to 2900 K) at 20 to 22 K/ps, with its pressure corrected to DFT's, to 45% of their starting temperature, and then to 300 K in a few ps. VASP, in r²SCAN at one k-point, without spin, then relaxed each glass's atoms and volume at 0 K. So fast a quench leaves more disorder than a real glass has, and the composition may really crystallise or unmix.", "caution": "Some of these results are doubtful; see the notes after them.", "cell": "Number 3 of 6. One cell's values scatter about the glass's.", "atoms_in_the_cell": {"W": 64, "Y": 36}, "structure": {"method": "A learned potential's quench, relaxed in r²SCAN by VASP.", "cubic_cell_side_angstrom": 12.966, "positions_angstrom": {"W": [[4.34, 11.14, 0.95], [7.7, 1.82, 12.2], [7.08, 1.21, 3.82], [2.82, 5.75, 8.91], [10.76, 3.36, 12.28], [8.74, 12.1, 3.16], [3.42, 3.09, 9.57], [6.58, 10.38, 0.08], [5.55, 3.29, 11.24], [7.59, 12.07, 5.65], [5.2, 0.52, 12.24], [5.41, 9.01, 2.73], [2.14, 4.83, 4.34], [0.39, 11.13, 12.21], [3.57, 6.35, 6.04], [2.69, 2.07, 5.09], [9.09, 11.95, 0.2], [1.62, 11.41, 1.6], [11.3, 4.35, 9.9], [11.95, 1.88, 10.05], [9.05, 3.51, 6.88], [7.11, 1.71, 6.59], [3.45, 11.26, 3.68], [3.09, 7.8, 10.5], [0.66, 6.37, 2.08], [0.11, 6.28, 9.25], [5.56, 10.46, 5.51], [2.78, 8.94, 2.25], [0.45, 8.93, 1.29], [6.0, 12.27, 7.73], [0.33, 3.23, 5.82], [3.99, 6.63, 3.03], [11.31, 11.99, 11.04], [2.98, 3.88, 6.93], [2.77, 12.41, 12.14], [11.46, 2.34, 7.53], [3.49, 8.87, 4.95], [2.44, 6.91, 0.26], [3.21, 2.2, 12.03], [7.0, 0.08, 1.19], [8.26, 3.47, 4.41], [1.34, 7.35, 4.39], [7.65, 9.3, 4.35], [3.85, 0.44, 9.67], [5.0, 0.33, 5.1], [2.54, 9.67, 12.45], [1.37, 0.94, 10.33], [8.34, 10.05, 1.92], [10.05, 0.97, 11.76], [6.03, 11.59, 3.17], [4.5, 1.72, 7.24], [11.36, 4.94, 7.24], [3.97, 5.33, 11.61], [10.82, 3.59, 4.81], [1.74, 1.42, 7.75], [0.98, 5.75, 6.7], [0.79, 3.64, 8.64], [5.74, 7.5, 5.11], [6.15, 1.41, 9.4], [7.39, 12.61, 11.05], [5.39, 5.98, 0.7], [0.77, 8.03, 11.48], [4.73, 8.36, 0.1], [12.26, 5.65, 4.5]], "Y": [[10.3, 10.7, 5.43], [6.25, 3.09, 1.47], [0.04, 3.27, 2.62], [11.55, 11.75, 1.95], [7.17, 6.23, 2.97], [11.51, 6.31, 12.32], [5.03, 10.61, 10.5], [9.42, 6.56, 9.19], [11.62, 7.84, 6.55], [0.64, 10.19, 4.43], [9.18, 12.94, 8.45], [10.89, 9.4, 12.78], [0.11, 1.18, 0.06], [10.87, 8.22, 3.04], [0.44, 0.42, 4.43], [11.69, 9.42, 9.54], [4.78, 8.49, 7.84], [1.64, 8.45, 7.57], [8.86, 6.3, 5.61], [10.3, 5.07, 2.09], [3.05, 4.19, 1.47], [10.03, 0.91, 5.21], [9.63, 1.87, 1.9], [7.98, 7.74, 0.31], [3.04, 11.83, 6.75], [1.88, 10.8, 9.65], [5.95, 4.65, 7.97], [3.61, 0.91, 2.15], [8.63, 3.05, 9.61], [6.11, 7.12, 10.57], [8.53, 10.01, 10.61], [5.22, 3.87, 4.71], [1.06, 4.31, 11.66], [12.43, 12.39, 7.87], [8.1, 4.82, 12.18], [7.94, 9.45, 7.37]]}}, "density": {"method": "The volume that VASP's r²SCAN gave after the learned potential's quench.", "known_error": "Against 31 measured amorphous metals it was 3% high on average, and its root-mean-square error in a change was 9%.", "g_per_cm3": 11.4}, "resistivity": {"method": "Calculated by the Kubo–Greenwood formula, in r²SCAN without spin, by our plane-wave PAW DFT code, at 500 eV on a shifted 3×3×3 mesh. The formula's delta function is broadened to a half-width of 0.1 eV at 1/e of its height. The conductivity is averaged over the axes. The structure is VASP's relaxed one, with no thermal motion, so the temperature enters only by the Fermi function. Spin–orbit coupling, localisation beyond the cell, and a real sample's impurities, voids and surfaces are left out.", "known_error": "It narrowly missed our bar on 93 measured amorphous metals with under 40% of Mn, Fe and Co. It was about 10% low on average, and the root-mean-square error of the logarithm was 26% (32% among films), against 53% for one constant. By a split made afterwards, the 71 that are based on transition metals give 21% against 28%, with 83% of clearly different pairs in the right order, where our bar is 85%. All ten that measure over 300 µΩ cm came out at 0.4 to 0.7 of that. Only one of the 93 held nitrogen, and none was a boride or phosphide of an early transition metal.", "cautions": ["Some of these results are doubtful; see the notes after them."], "at_300_k_microohm_cm": 186.0, "at_other_broadenings_microohm_cm": {"0.05 eV": 190.0, "0.2 eV": 182.0, "0.4 eV": 177.0}, "notes_on_the_results": {"cautions": ["In this cell, the program found no broadening at which the conductivity is level at 300 K.", "Among the checked alloys that were calculated at 100 to 200 µΩ cm, one constant did as well as this method (22%), so a small difference from another such alloy may not be real."]}}, "density_of_states": {"method": "Our sums over the same levels, in r²SCAN without spin, by our plane-wave PAW DFT code, each broadened by exp(−x²/s²) with s = 0.15 eV, and counting both spins.", "known_error": "It wasn't checked against measurements. A measured Sommerfeld coefficient is larger than the bare one, by the electrons' coupling to vibrations and spins.", "at_the_fermi_level_per_ev_and_atom": 0.89}, "notes_on_the_results": {"caution": ["Some or all of this alloy's cells have partly unmixed, into domains about as wide as a cell. So the values can depend on the cell's size, and needn't be a uniform glass's."]}, "run_times": ["r²SCAN ground state and Kubo–Greenwood sums in our DFT code (100 atoms): 403 s on 16 vCPUs (AMD EPYC)."]}